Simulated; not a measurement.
{"formula": "Fe2Pd6Au", "space_group": "C2/m", "property": "Bader charges", "method": {"name": "r²SCAN, with Bader's analysis of the density", "program": "our DFT code", "known_error": "In our tests on over 100 crystals, our DFT code's and VASP's mean charges of an element differed by 0.01 e in the median, and by about 0.3 e at most, in perchlorates, where our DFT code's match a calculation with all the electrons."}, "notes": ["A Bader charge is not an oxidation state: in a salt it's usually smaller, and in an alloy it also counts how the atoms share the space.", "Our own script averages the atoms' charges, and gives any maximum of the density on a bond between two like atoms of a non-metal or metalloid to those atoms.", "Electrons between the atoms, as in an electride, count as an atom's unless the density has a maximum there.", "The values leave out spin–orbit coupling.", "The remaining notes are on the crystal's structure and ground state.", "r²SCAN puts the magnetic metals Cr, Fe and Co too low in energy beside many of their compounds, so one that has been made can seem unstable, most of all where that element is among its competing phases.", "r²SCAN can give a metal moments that are too large, or that the real one lacks, and can choose the wrong order."], "structure": {"cell": {"a": 8.658, "b": 3.9, "c": 8.232, "beta": 107.27}, "sites": [["Fe", "4i", 0.3246, 0, 0.7681], ["Pd", "4i", 0.0023, 0, 0.3318], ["Pd", "4i", 0.3325, 0, 0.445], ["Pd", "4i", 0.3331, 0, 0.1127], ["Au", "2a", 0, 0, 0]], "relaxed_in": "r²SCAN", "starting_structure": "a calculated one from the Alexandria database"}, "values": {"mean_charges_e": {"Fe": 0.85, "Pd": -0.22, "Au": -0.4}, "mean_basin_volumes_Å3": {"Fe": 10.8, "Pd": 15.5, "Au": 17.8}}, "ground_state": {"method": "r²SCAN", "program": "our DFT code", "energy_above_hull_meV_per_atom": 22, "magnetic_order": "ferromagnetic"}, "run_times": {"this_property": ["Our DFT code, r²SCAN single point with Bader charges (9 atoms, 675 k-points, spin-polarised): 46 s on 16 vCPUs (AMD EPYC)."]}}